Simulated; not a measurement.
{"formula": "Mg2GeO4", "space_group": "Fd-3m", "property": "core-level binding energy in X-ray photoemission", "of": {"line": "Mg 2p3/2"}, "method": {"name": "HSE06 without the valence electrons' spin–orbit coupling, with a core electron taken out of one atom in a supercell of 112 atoms, and the valence electrons relaxed (ΔSCF)", "program": "dft", "known_error": "In our tests without moments, this calculation in HSE06 missed 25 measured lines of B to Ti by 0.45 eV on average, mostly on the low side."}, "notes": ["The hole leaves the supercell charged. The DFT code adds 0.63 eV for its periodic images, with the electrons' permittivity of 3.2 that it gives in r²SCAN.", "Counted from the valence band's top, an energy tells as much of that top as of the atom's charge, and a spectrum that is counted from the Fermi level would lie higher.", "The energies are the calculation's own, with no measured line to set their scale. In the supercell, the DFT code's search for a lower state of the electrons was off. Satellites, vibrations and surfaces are left out.", "The remaining notes are on the crystal's structure and ground state.", "The measured crystal that matches it was made under high pressure, and may be only metastable at normal pressure.", "The gap in r²SCAN is typically 20 to 30% too narrow, by our tests."], "caution": "The crystal's structure or ground state is in some doubt; see the notes after the results.", "structure": {"origin_choice": 2, "cell": {"a": 8.248}, "sites": [["Mg", "16c", 0, 0, 0], ["Ge", "8b", 0.375, 0.375, 0.375], ["O", "32e", 0.2502, 0.2502, 0.2502]], "relaxed_in": "r²SCAN", "starting_structure": "a measured one from the Crystallography Open Database"}, "values": {"binding_energy_from_the_valence_band_top_eV": 46.45, "counted_from": "the valence band's top"}, "ground_state": {"method": "r²SCAN", "program": "dft", "energy_above_hull_meV_per_atom": 0, "magnetic_order": "none"}, "notes_on_the_results": {"notes": ["The same calculation in plain r²SCAN gives 48.61 eV. Part of that difference is the core's own, and alike in all of the element's crystals.", "The remaining notes are on the crystal's structure and ground state.", "Learned potentials relaxed some other structures of this formula and put them higher, and DFT didn't calculate them, so one may still be lower."]}, "run_times": {"this_property": ["HSE06 single point (14 atoms, 32 k-points): 9 s on 16 vCPUs (AMD EPYC).", "r²SCAN DFPT permittivity and Born charges with their ground state (14 atoms, 4×4×4 k-mesh, 4×4×4 k-mesh for the field's response in a reduced basis): 2.2 min on 4 vCPUs (Intel Xeon).", "pydefect, image-charge correction: 2 s on 4 vCPUs (AMD EPYC).", "HSE06 ΔSCF core-level binding energy from a ground state and a spin-polarised core-hole run (112 atoms, 4 k-points): 7.7 min on 32 vCPUs (AMD EPYC).", "r²SCAN single point (14 atoms, 32 k-points): 2 s on 4 vCPUs (AMD EPYC).", "r²SCAN ΔSCF core-level binding energy from a ground state and a spin-polarised core-hole run (112 atoms, 4 k-points): 31 s on 16 vCPUs (AMD EPYC).", "Together these used 4.4 vCPU-hours."]}}